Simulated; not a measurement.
{"formula": "ZrNbPt4", "space_group": "C2/m", "property": "orbital make-up of the electronic states", "method": {"name": "r²SCAN, with Löwdin's projections of the states", "program": "our DFT code", "known_error": "In our tests on 61 crystals, our DFT code and VASP agreed within 0.05 eV on a centre and 1 point on a share nine times in ten, but another choice of orbitals often changes a share by 10 to 60% of itself, and typically moves a centre by 0.1 eV, or by 0.3 for an early metal's d and 0.7 for a metal's p."}, "notes": ["Our DFT code projects the states on free atoms' orbitals, made orthogonal by Löwdin's method, and our own script averages over energy, so counts and shares are approximate.", "A shell's centre is the mean energy of the middle 80% of its filled states, over all its element's atoms, and its marks are the means around their 10% and 90% points. Its count includes its share of the bonds, so a formally empty shell has one too.", "Energies are from the Fermi level, and states are counted down to −12 eV, or −17 for Zr 4d and Nb 4d. A shell may have gaps between its marks, so its centre is a mean and needn't be a level. Weight in a distant band can pull a mark far out, and the centre too.", "Densities of states are of both spins, and are converged to about 5%, except beside narrow peaks and in dips. Those at the Fermi level are averaged over about 0.1 eV, so beside a steep edge they take in its tail.", "The rest of the states lies in shells that aren't named, such as most elements' outer s, or in no orbital, as between the atoms. Most metals' empty p shells aren't projected on, so their neighbours' counts and shares take in part of that weight.", "These states are calculated without spin–orbit coupling, which would split Pt 5d."], "values": {"filled_shells": {"Zr 4d": {"electrons_per_atom": 2.9, "centre_eV": -2.95, "lower_mark_eV": -5.6, "upper_mark_eV": -0.6}, "Nb 4d": {"electrons_per_atom": 4.0, "centre_eV": -3.2, "lower_mark_eV": -5.8, "upper_mark_eV": -0.7}, "Pt 5d": {"electrons_per_atom": 8.9, "centre_eV": -3.29, "lower_mark_eV": -5.3, "upper_mark_eV": -1.2}}, "states_at_the_fermi_level_per_eV_per_atom": 0.3, "mean_states_per_eV_per_atom_in_ranges_from_the_fermi_level": {"−1.5 to 0 eV": 1.01, "−0.3 to 0 eV": 0.32, "0 to 0.3 eV": 0.33, "0 to 1.5 eV": 0.45}, "shares_at_the_fermi_level_percent": {"Nb 4d": 27, "Pt 5d": 25, "Zr 4d": 18, "the rest": 30}, "states_at_the_fermi_level_per_eV_per_atom_of_its_element": {"Zr 4d": 0.32, "Nb 4d": 0.49, "Pt 5d": 0.11}}, "structure": {"cell": {"a": 9.205, "b": 3.445, "c": 6.872, "beta": 111.84}, "sites": [["Zr", "2a", 0, 0, 0], ["Nb", "2c", 0, 0, 0.5], ["Pt", "4i", 0.3371, 0, 0.1799], ["Pt", "4i", 0.3406, 0, 0.6603]], "relaxed_in": "r²SCAN", "starting_structure": "a calculated one from the Alexandria database"}, "ground_state": {"method": "r²SCAN", "program": "our DFT code", "energy_above_hull_meV_per_atom": 55, "magnetic_order": "none"}, "notes_on_the_results": {"notes": ["Within 1.5 eV of the Fermi level the density of states, per eV and atom and averaged over about 0.1 eV, is highest (1.75) at −0.90 eV. Within 1.5 eV of the Fermi level it is lowest (0.30) at the Fermi level."]}, "run_times": {"this_property": ["Our DFT code, r²SCAN single point with density of states (6 atoms, 726 k-points, 4,851-point k-mesh for the density of states): 47 s on 16 vCPUs (Intel Xeon)."]}}